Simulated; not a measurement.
{"defect": "a vacancy of O", "passivant": "2 N in place of 2 O beside it", "place": "0.7 Å into the amorphous InGaZnO₄ from interface 2, amorphous InGaZnO₄ over amorphous SiO₂", "stack": "amorphous SiO₂ on amorphous InGaZnO₄", "series": ["the passivants of one O vacancy (at O222, a vacancy of O) in a stack of amorphous SiO₂ on amorphous InGaZnO₄, by the passivant"], "model": "The clean cell has 245 atoms and is 11.0 × 11.0 Å in the plane. It repeats 14 Å of amorphous InGaZnO₄ and 12 Å of amorphous SiO₂, with no vacuum. The periodic stack has 14 Å of amorphous InGaZnO₄ and 12 Å of amorphous SiO₂, with two abrupt interfaces and no hydrogen. Both glasses were melted and quenched together, with walls to keep their cations from mixing, on the learned potential NEP89, and then annealed on the learned potential PET-MAD, while a restraint kept the layers from polarising along the normal. This one was chosen from 8 that r²SCAN relaxed, by their energies, gaps, built-in fields and odd coordinations. r²SCAN aged it by keeping whichever of 644 local disturbances lowered it, and relaxed its atoms and its period at a fixed area. The disorder of so small a cell leaves a built-in field of about 0.6 V/nm in the amorphous SiO₂, in r²SCAN. It is one model of many possible local structures.", "method": "Plane-wave PAW DFT in our DFT code, with waves that fade out about a cutoff of 510 eV and end at 561, the one k-point (¼, ¼, ¼) and 0.01 eV of Gaussian smearing. The meta-GGA r²SCAN and the screened hybrid HSE06 each relaxed all the atoms, at a fixed lattice. The learned potential PET-MAD, which knows no charge, relaxed 50 starts of the bare defect and 64 with the passivant, and proposed their forms. Rough neutral single points, and then the relaxed states' orbitals, suggested which charges could be stable with the Fermi level between about -1.1 and 4.2 eV on HSE06's scale below. No charge past ±4 was tried, nor past ±2 in a cell that differs from the clean one only by an O atom or an added H. r²SCAN relaxed the likeliest forms, and any that were built by rule, with the charge +2, +1 or 0 when bare and +4, +3, +2, +1, 0, −1, −2, −3 or −4 with the passivant. In each charge that the bare defect or the passivated one held, it also relaxed any new form among the lowest two that another learned potential found from those forms and 32 or more distortions. For the bare and the passivated defect that search had two rounds, whose starts and forms are counted together, repeats included. The second had more and other distortions, and handed up to twice as many forms to r²SCAN. HSE06 relaxed the lowest of them, and further starts. Each charge's lowest state was then solved again with a free spin and a search for lower electronic states. A charge counts only if it stays at the defect, and its periodic images are removed by this study's own solution of Komsa and Pasquarello's model for layered dielectrics. The single points are only of the charges that HSE06 holds. So small a cell can't show a shallow level. A layer's band edges are calculated apart, in the same functional on a k-mesh, and lined up by the potential at its inner atoms. They are the bulk material's, and lack a thin layer's confinement, though a monolayer's are those of the lone sheet. A crystal's have r²SCAN's shift from spin–orbit coupling, which nothing else has, and a glass's lie in the tails of its bands. No energy has vibrations or temperature.", "known_errors": "Against 10 measured activation energies of H₂'s reaction with dangling bonds and of the H's loss, with zero-point terms, HSE06 was 0.35 eV off on average (16% of their size). That missed our marks, but beat predicting no change between like cases. The others' mean misses were: HISS 0.36 eV (17%), r²SCAN 0.39 eV (18%). At the Si and Ge of a channel, its barriers counted from H₂ in the gas were on average 0.33 eV too low (21%), and its energies to free an H atom 0.48 eV too high (18%). Some of the measured barriers count from H₂ dissolved in the oxide, which could move that first error by 0.1 eV (6%) either way. Those are all in Si, SiGe, SiC or SiO₂, and no other material's, passivant's or step's energy was checked. r²SCAN's anharmonic X–H stretches were on average 2.6% from 12 measured ones, some of them on free surfaces. That failed our check, as it did no better between like cases than predicting no change. Against 10 measured levels of dangling bonds at Si and SiC under SiO₂, HSE06 was 0.58 eV off on average (28% of the gap). That failed our check, as it did no better between like cases than predicting no change. On Si its +1/0 levels were on average 0.31 eV too low (28%), and its 0/−1 levels 0.13 eV too high (12%). On SiC those of a C adatom over a second-layer C, which may not be the measured centre, were 2.01 eV too high (62%). Against 46 measured levels of main-group defects in bulk crystals, placed in the middle of such stacks' channels, HSE06 gave a value for 43, and was 0.13 eV off on average (7% of the gap). That missed our marks, but beat predicting no change between like cases. Against 24 measured levels of transition metals placed likewise, HSE06 was 0.18 eV off on average (13% of the gap). That passed our check. Against 9 measured levels in insulators, which are less surely assigned, HSE06 gave a value for 7, and was 0.54 eV off on average (8% of the insulator's calculated gap), mostly too low. That missed our marks, but beat predicting no change between like cases. Against 36 measured valence offsets at insulators, HSE06 was 0.73 eV off on average (36% of their size), mostly too low. That missed our marks, but beat predicting no change between like cases. HSE06's isotropic hyperfine couplings were a median of 22% from 9 measured ones. That missed our marks, but beat predicting no change between like cases. This stack's HSE06 barrier for holes from amorphous InGaZnO₄ into amorphous SiO₂, as a mean over its interfaces, is 0.81 eV (51%) under one laboratory's measurement. A 4×4 k-mesh moved r²SCAN's formation energies of seven defects by up to 0.03 eV (about 1%) in a stack on Si that is 12 Å wide, and a Si vacancy's by 0.18 eV (about 5%) in one of 11 Å. The search for forms had one round unless the method says two, and it can miss a lower one, above all in a glass. After one round, a harder search put some charge over 0.1 eV lower in r²SCAN in 18 of 70 random defects, by 0.55 eV on average (19% of those formation energies) and up to 1.3. After two, a third round did so in 8 of 50 others, by 0.47 eV on average (23% of those formation energies) and up to 1.0. A state with fewer than two unpaired electrons had our DFT code's light search for lower electronic states, and its standard one lowered none of 180 such states. In 139 defects, VASP's r²SCAN levels on the same structures differed by 0.02 eV on average (0.8% of the first layer's HSE06 gap). In 73 cases drawn at random, a wider search from another seed found a passivated form over 0.1 eV lower in r²SCAN for 21, by up to 3.44 eV (74% of its binding energy). In 69 cases, VASP's r²SCAN binding energy on the same structures differed by 0.03 eV on average (0.5%).", "notes": ["At a level outside the gap of amorphous InGaZnO₄, one of the two charges would in time give its carrier to those bands. It stays at the defect here, since this thin cell's gap is wider or its own atoms hold it.", "Bare: In charge +1 the atoms ended in different forms in HSE06 and r²SCAN, so part of their difference is one of structure.", "Bare: No vacancy was annealed. An ionic glass can close up around an ionised one, so charge +2 may reach lower forms, which would raise its levels. In two bulk cells of amorphous IGZO, anneals gained 0.5 to 0.9 eV, though much of that may have been the glass's own ageing.", "Bare: A level within about 1 eV of an edge of amorphous InGaZnO₄ may be that of a carrier which the glass traps by itself, beside the defect.", "With the passivant: In charge 0 the atoms ended in different forms in HSE06 and r²SCAN, so part of their difference is one of structure.", "With the passivant: The defect may have further levels in its own layer's wider gap, since a charge whose orbital lies in the bands of amorphous InGaZnO₄ can't be kept on it here.", "With the passivant: In charge +3 it lies 0.7 Å into the amorphous SiO₂ from interface 2, amorphous InGaZnO₄ over amorphous SiO₂.", "With the passivant: In charge +2 it lies 0.6 Å into the amorphous SiO₂ from interface 2, amorphous InGaZnO₄ over amorphous SiO₂.", "With the passivant: In charge +1 it lies 0.7 Å into the amorphous SiO₂ from interface 2, amorphous InGaZnO₄ over amorphous SiO₂.", "With the passivant: In charge 0 it lies 0.6 Å into the amorphous SiO₂ from interface 2, amorphous InGaZnO₄ over amorphous SiO₂.", "With the passivant: In charge −1 it lies 0.5 Å into the amorphous SiO₂ from interface 2, amorphous InGaZnO₄ over amorphous SiO₂.", "With the passivant: In charge −2 it lies 0.5 Å into the amorphous SiO₂ from interface 2, amorphous InGaZnO₄ over amorphous SiO₂."], "conventions": "Edges, levels and orbitals count from each functional's own valence edge of amorphous InGaZnO₄, where that layer comes nearest to the bare defect. A built-in field makes that edge vary with depth, which moves any energy that changes the charge. A binding energy is what it takes to remove the passivant, and a reaction energy is negative where passivation gives energy off. An energy at an edge or at mid-gap has the Fermi level there in amorphous InGaZnO₄, and each defect in its lowest held charge. Atoms keep their numbers in the clean stack, added ones follow those, and z runs across the layers. Each near atom is at its periodic image nearest the defect, so a bond may cross the cell's edge. An IAO charge is an atom's charge in our DFT code's intrinsic atomic orbitals.", "band_edges_eV": {"HSE06": {"amorphous InGaZnO₄": {"valence": 0.0}, "amorphous SiO₂": {"valence": -1.16, "conduction": 6.31}}, "HISS": {"amorphous InGaZnO₄": {"valence": 0.0, "conduction": 3.55}, "amorphous SiO₂": {"valence": -1.32, "conduction": 7.22}}, "TASK": {"amorphous InGaZnO₄": {"valence": 0.0, "conduction": 2.47}, "amorphous SiO₂": {"valence": -1.38, "conduction": 7.12}}, "r²SCAN": {"amorphous InGaZnO₄": {"valence": 0.0, "conduction": 1.51}, "amorphous SiO₂": {"valence": -1.17, "conduction": 5.19}}}, "reaction_energy_at_mid-gap_eV": {"exchanging atoms with N₂ molecules and O₂ molecules": {"HSE06": 9.55, "HISS": 9.91, "r²SCAN": 9.04}}, "effect on the gap of amorphous InGaZnO₄": {"bare, it has the charge +2 across the gap, as a fixed charge or an ionised donor; with the passivant, it has a deep level in the gap": ["HSE06", "HISS", "TASK", "r²SCAN"]}, "lowest_held_charges_as_the_Fermi_level_rises_through_that_gap": {"bare": {"HSE06": ["+2"], "HISS": ["+2"], "TASK": ["+2"], "r²SCAN": ["+2"]}, "passivated": {"HSE06": ["+2", "+1"], "HISS": ["+3", "+2", "+1", "0"], "TASK": ["+2", "+1", "0", "−2"], "r²SCAN": ["+2", "+1"]}}, "charge_transition_levels_eV": {"bare": {"+2/+1, which are never the lowest together in HSE06": {"HSE06": 3.46, "HISS": 4.19, "TASK": 2.81, "r²SCAN": 3.74}, "+2/0": {"HSE06": 3.21, "HISS": 3.94, "TASK": 2.49, "r²SCAN": 2.26}, "+1/0, which are never the lowest together in HSE06": {"HSE06": 2.96, "HISS": 3.69, "TASK": 2.17, "r²SCAN": 0.78}}, "passivated": {"+3/+2": {"HSE06": -0.05, "HISS": 0.46, "TASK": -0.92}, "+2/+1": {"HSE06": 0.98, "HISS": 1.49, "TASK": 0.23, "r²SCAN": 0.18}, "+1/0": {"HSE06": 2.73, "HISS": 3.39, "TASK": 1.95, "r²SCAN": 1.88}, "0/−1, which are never the lowest together in HSE06": {"HSE06": 3.76, "HISS": 4.5, "TASK": 2.92, "r²SCAN": 2.84}, "0/−2": {"HSE06": 3.19, "HISS": 3.92, "TASK": 2.39, "r²SCAN": 2.31}}}, "agreement_of_the_functionals": {"all_give_the_reaction_with_the_elements_one_sign": true}, "bare_at_mid-gap_in_HSE06": [{"charge": "+2", "net_spin_moment_mu_B": 0, "atoms": [{"atom": "Si152", "bonds_angstrom": {"O217": 1.61, "O118": 1.64, "O99": 1.661, "O90": 1.699}, "bond_angles_degrees": [97.2, 100.8, 102.8, 107.8, 124.0, 126.1], "iao_charge": 1.82, "iao_charge_in_the_clean_stack": 1.81}, {"atom": "Zn59", "bonds_angstrom": {"O119": 1.923, "O95": 1.943, "O117": 2.023, "O181": 2.073}, "bond_angles_degrees": [85.2, 95.3, 111.6, 111.9, 115.6, 128.5], "iao_charge": 1.5, "iao_charge_in_the_clean_stack": 1.54}, {"atom": "In29", "bonds_angstrom": {"O213": 1.974, "O218": 2.054, "O119": 2.179, "O122": 2.224, "O115": 2.251}, "iao_charge": 1.31, "iao_charge_in_the_clean_stack": 1.27}, {"atom": "Ga17", "bonds_angstrom": {"O108": 1.811, "O189": 1.82, "O140": 1.83, "O114": 1.864}, "bond_angles_degrees": [95.9, 99.3, 112.1, 114.1, 114.3, 118.1], "iao_charge": 1.07, "iao_charge_in_the_clean_stack": 1.08}, {"atom": "O181", "bonds_angstrom": {"Zn57": 1.919, "Zn55": 1.95, "Ga2": 1.957, "Zn59": 2.073}, "bond_angles_degrees": [91.1, 95.2, 111.5, 114.2, 114.7, 124.1], "iao_charge": -1.19, "iao_charge_in_the_clean_stack": -1.08}, {"atom": "In39", "bonds_angstrom": {"O92": 2.03, "O117": 2.047, "O228": 2.078, "O180": 2.083}, "bond_angles_degrees": [79.1, 106.2, 109.9, 111.6, 120.3, 126.8], "iao_charge": 1.29, "iao_charge_in_the_clean_stack": 1.26}, {"atom": "O90", "bonds_angstrom": {"Si155": 1.664, "Si152": 1.699}, "bond_angles_degrees": [123.4], "iao_charge": -0.92, "iao_charge_in_the_clean_stack": -0.99}], "distances_across_the_defect_angstrom": {"Zn59–In29": 3.46, "Si152–In29": 3.96, "Si152–Zn59": 4.46}, "new_bonds_angstrom": {"Zn55–O189": 2.14, "Zn59–O181": 2.07, "O90–Si152": 1.7}, "broken_bonds_angstrom": {"Ga17–O181": 2.98, "In39–O90": 3.52, "Zn59–O90": 3.67}, "largest_move_of_a_host_atom_angstrom": {"within 5 Å": 1.19, "beyond": 0.91}, "included_correction_for_periodic_images_eV": 0.05}], "passivated_in_HSE06": [{"charge": "+3", "net_spin_moment_mu_B": 3, "atoms": [{"atom": "N246", "bonds_angstrom": {"Si152": 1.841, "Si153": 1.856}, "bond_angles_degrees": [116.5], "iao_charge": -0.33}, {"atom": "N247", "bonds_angstrom": {"Si152": 1.752, "Si160": 1.772}, "bond_angles_degrees": [130.0], "iao_charge": -0.73}, {"atom": "Si152", "bonds_angstrom": {"O99": 1.626, "O90": 1.667, "N247": 1.752, "N246": 1.841}, "bond_angles_degrees": [89.8, 92.3, 100.2, 100.4, 140.6, 144.7], "iao_charge": 1.68, "iao_charge_in_the_clean_stack": 1.81}, {"atom": "Zn59", "bonds_angstrom": {"O119": 1.899, "O95": 1.962, "O117": 2.005, "O181": 2.046}, "bond_angles_degrees": [87.8, 100.0, 110.3, 111.1, 111.6, 130.8], "iao_charge": 1.5, "iao_charge_in_the_clean_stack": 1.54}, {"atom": "In29", "bonds_angstrom": {"O218": 2.027, "O213": 2.065, "O122": 2.077, "O119": 2.15, "O115": 2.236}, "iao_charge": 1.31, "iao_charge_in_the_clean_stack": 1.27}, {"atom": "Ga6", "bonds_angstrom": {"O115": 1.83, "O204": 1.855, "O81": 1.857, "O198": 1.909}, "bond_angles_degrees": [95.1, 103.7, 106.0, 110.9, 115.6, 121.3], "iao_charge": 1.13, "iao_charge_in_the_clean_stack": 1.11}, {"atom": "O201", "bonds_angstrom": {"Ga12": 1.837, "Zn57": 1.944, "Zn51": 1.962}, "bond_angles_degrees": [89.3, 99.0, 100.3], "iao_charge": -1.11, "iao_charge_in_the_clean_stack": -1.05}, {"atom": "Ga12", "bonds_angstrom": {"O140": 1.816, "O201": 1.837, "O122": 1.839, "O115": 1.879}, "bond_angles_degrees": [93.6, 100.7, 105.3, 113.9, 114.9, 124.4], "iao_charge": 1.02, "iao_charge_in_the_clean_stack": 1.01}], "distances_across_the_defect_angstrom": {"Zn59–In29": 3.48, "Si152–In29": 4.0, "Si152–Zn59": 4.07}, "new_bonds_angstrom": {"In23–O88": 2.42, "Zn51–O92": 2.16, "Zn55–O189": 2.08, "Zn59–O181": 2.05, "O90–Si152": 1.67, "Si152–N246": 1.84, "Si152–N247": 1.75, "Si153–N246": 1.86}, "broken_bonds_angstrom": {"Ga6–O201": 3.17, "Ga12–O111": 2.98, "Ga17–O181": 2.91, "In33–O115": 3.0, "In39–O90": 3.27, "Zn51–O122": 2.76, "Zn55–O95": 2.42, "Zn59–O90": 3.66}, "largest_move_of_a_host_atom_angstrom": {"within 5 Å": 1.39, "beyond": 0.85}, "hirshfeld_spins": {"N246": 1.52, "N247": 0.75}, "hyperfine_couplings_MHz": [{"atom": "O213", "isotope": "O-17", "isotropic": -21.5, "principal_values": [-41.7, -13.4, -9.5]}, {"atom": "N246", "isotope": "N-14", "isotropic": 21.7, "principal_values": [-6.1, 33.1, 38.0]}, {"atom": "N247", "isotope": "N-14", "isotropic": 9.2, "principal_values": [-4.4, -3.8, 35.8]}, {"atom": "Si152", "isotope": "Si-29", "isotropic": 27.4, "principal_values": [24.7, 28.5, 29.0]}], "localised_orbitals": [{"eV": 0.94, "spin": "down", "filling": 0.0, "share_on_the_near_atoms": 0.96, "largest_shares": {"N246": 0.55, "O213": 0.13, "N247": 0.12}}, {"eV": 1.01, "spin": "down", "filling": 0.0, "share_on_the_near_atoms": 0.96, "largest_shares": {"N247": 0.49, "N246": 0.23}}, {"eV": 1.44, "spin": "down", "filling": 0.0, "share_on_the_near_atoms": 0.98, "largest_shares": {"N246": 0.67}}], "included_correction_for_periodic_images_eV": 0.48}, {"charge": "+2", "net_spin_moment_mu_B": 2, "atoms": [{"atom": "N246", "bonds_angstrom": {"Si153": 1.863, "Si152": 1.887}, "bond_angles_degrees": [120.9], "iao_charge": -0.32}, {"atom": "N247", "bonds_angstrom": {"Si152": 1.683, "Si160": 1.715, "In39": 2.206}, "bond_angles_degrees": [115.3, 121.6, 122.3], "iao_charge": -1.1}, {"atom": "Si152", "bonds_angstrom": {"O99": 1.646, "N247": 1.683, "O90": 1.697, "N246": 1.887}, "bond_angles_degrees": [84.7, 93.2, 96.3, 108.4, 138.8, 143.8], "iao_charge": 1.64, "iao_charge_in_the_clean_stack": 1.81}, {"atom": "Zn59", "bonds_angstrom": {"O119": 1.899, "O95": 1.959, "O117": 1.997, "O181": 2.071}, "bond_angles_degrees": [88.2, 98.3, 108.9, 111.2, 112.4, 130.7], "iao_charge": 1.5, "iao_charge_in_the_clean_stack": 1.54}, {"atom": "In29", "bonds_angstrom": {"O213": 2.013, "O218": 2.032, "O122": 2.082, "O119": 2.155, "O115": 2.243}, "iao_charge": 1.31, "iao_charge_in_the_clean_stack": 1.27}, {"atom": "Ga6", "bonds_angstrom": {"O115": 1.839, "O204": 1.857, "O81": 1.861, "O198": 1.898}, "bond_angles_degrees": [95.1, 101.0, 107.0, 109.4, 115.6, 123.7], "iao_charge": 1.12, "iao_charge_in_the_clean_stack": 1.11}, {"atom": "O201", "bonds_angstrom": {"Ga12": 1.828, "Zn57": 1.932, "Zn51": 1.959}, "bond_angles_degrees": [87.8, 101.8, 103.1], "iao_charge": -1.11, "iao_charge_in_the_clean_stack": -1.05}, {"atom": "Ga12", "bonds_angstrom": {"O140": 1.82, "O201": 1.828, "O122": 1.833, "O115": 1.884}, "bond_angles_degrees": [94.1, 101.6, 105.0, 113.6, 114.6, 124.1], "iao_charge": 1.03, "iao_charge_in_the_clean_stack": 1.01}], "distances_across_the_defect_angstrom": {"Zn59–In29": 3.47, "Si152–Zn59": 3.93, "Si152–In29": 4.08}, "new_bonds_angstrom": {"In23–O88": 2.41, "In39–N247": 2.21, "Zn51–O92": 2.12, "Zn55–O189": 2.11, "Zn59–O181": 2.07, "O90–Si152": 1.7, "Si152–N246": 1.89, "Si152–N247": 1.68, "Si153–N246": 1.86, "Si160–N247": 1.71}, "broken_bonds_angstrom": {"Ga6–O201": 3.09, "Ga12–O111": 2.96, "Ga17–O181": 2.92, "In33–O115": 2.88, "In35–O119": 2.7, "In39–O90": 3.09, "Zn51–O122": 2.84, "Zn59–O90": 3.57}, "largest_move_of_a_host_atom_angstrom": {"within 5 Å": 1.33, "beyond": 0.86}, "hirshfeld_spins": {"N246": 1.55}, "hyperfine_couplings_MHz": [{"atom": "N246", "isotope": "N-14", "isotropic": 32.3, "principal_values": [-10.2, 50.7, 56.5]}, {"atom": "O213", "isotope": "O-17", "isotropic": -24.8, "principal_values": [-47.8, -15.2, -11.3]}, {"atom": "Si153", "isotope": "Si-29", "isotropic": 21.8, "principal_values": [19.8, 22.4, 23.1]}, {"atom": "O90", "isotope": "O-17", "isotropic": -7.5, "principal_values": [-23.0, 0.0, 0.5]}], "localised_orbitals": [{"eV": -0.73, "spin": "up", "filling": 1.0, "share_on_the_near_atoms": 0.59, "largest_shares": {"N247": 0.39}}, {"eV": -0.73, "spin": "down", "filling": 1.0, "share_on_the_near_atoms": 0.38, "largest_shares": {"N247": 0.25}}, {"eV": -0.72, "spin": "down", "filling": 1.0, "share_on_the_near_atoms": 0.41, "largest_shares": {"N247": 0.27}}, {"spin": "down", "filling": 0.0, "share_on_the_near_atoms": 0.96, "largest_shares": {"N246": 0.7, "O213": 0.11}}, {"eV": 2.26, "spin": "down", "filling": 0.0, "share_on_the_near_atoms": 0.98, "largest_shares": {"N246": 0.77}}], "included_correction_for_periodic_images_eV": 0.1}, {"charge": "+1", "net_spin_moment_mu_B": 1, "atoms": [{"atom": "N246", "bonds_angstrom": {"Si152": 1.764, "Si153": 1.778}, "bond_angles_degrees": [114.9], "iao_charge": -0.75}, {"atom": "N247", "bonds_angstrom": {"Si160": 1.707, "Si152": 1.732, "In39": 2.183}, "bond_angles_degrees": [112.4, 122.8, 124.1], "iao_charge": -1.1}, {"atom": "Si152", "bonds_angstrom": {"O99": 1.682, "N247": 1.732, "O90": 1.736, "N246": 1.764}, "bond_angles_degrees": [92.0, 93.3, 98.6, 102.7, 136.8, 142.4], "iao_charge": 1.61, "iao_charge_in_the_clean_stack": 1.81}, {"atom": "Zn59", "bonds_angstrom": {"O119": 1.898, "O95": 1.957, "O117": 1.995, "O181": 2.091}, "bond_angles_degrees": [87.8, 96.6, 108.1, 111.5, 113.7, 130.5], "iao_charge": 1.5, "iao_charge_in_the_clean_stack": 1.54}, {"atom": "In29", "bonds_angstrom": {"O213": 1.955, "O218": 2.043, "O122": 2.098, "O119": 2.165, "O115": 2.281}, "iao_charge": 1.3, "iao_charge_in_the_clean_stack": 1.27}, {"atom": "Ga6", "bonds_angstrom": {"O115": 1.845, "O204": 1.867, "O198": 1.885, "O81": 1.885}, "bond_angles_degrees": [93.7, 98.9, 107.5, 108.0, 112.6, 129.3], "iao_charge": 1.13, "iao_charge_in_the_clean_stack": 1.11}, {"atom": "O201", "bonds_angstrom": {"Ga12": 1.827, "Zn57": 1.928, "Zn51": 1.967}, "bond_angles_degrees": [87.2, 102.9, 103.9], "iao_charge": -1.1, "iao_charge_in_the_clean_stack": -1.05}, {"atom": "Ga12", "bonds_angstrom": {"O140": 1.82, "O122": 1.821, "O201": 1.827, "O115": 1.883}, "bond_angles_degrees": [95.6, 102.6, 105.0, 112.8, 114.9, 122.7], "iao_charge": 1.03, "iao_charge_in_the_clean_stack": 1.01}], "distances_across_the_defect_angstrom": {"Zn59–In29": 3.46, "Si152–In29": 4.02, "Si152–Zn59": 4.03}, "new_bonds_angstrom": {"In39–N247": 2.18, "Zn51–O92": 2.08, "Zn55–O189": 2.14, "Zn59–O181": 2.09, "O90–Si152": 1.74, "Si152–N246": 1.76, "Si152–N247": 1.73, "Si153–N246": 1.78, "Si160–N247": 1.71}, "broken_bonds_angstrom": {"Ga6–O201": 2.99, "Ga12–O111": 2.94, "Ga17–O181": 2.91, "In33–O115": 2.72, "In35–O119": 2.72, "In39–O90": 3.01, "Zn51–O122": 2.88, "Zn59–O90": 3.54}, "largest_move_of_a_host_atom_angstrom": {"within 5 Å": 1.14, "beyond": 0.81}, "hirshfeld_spins": {"N246": 0.79}, "hyperfine_couplings_MHz": [{"atom": "N246", "isotope": "N-14", "isotropic": 29.0, "principal_values": [-12.0, -11.9, 110.9]}, {"atom": "Si152", "isotope": "Si-29", "isotropic": 45.9, "principal_values": [44.8, 45.4, 47.4]}, {"atom": "Si153", "isotope": "Si-29", "isotropic": 37.3, "principal_values": [35.1, 37.4, 39.6]}, {"atom": "O99", "isotope": "O-17", "isotropic": -15.2, "principal_values": [-25.0, -10.4, -10.3]}], "localised_orbitals": [{"eV": -0.11, "spin": "up", "filling": 1.0, "share_on_the_near_atoms": 0.55, "largest_shares": {"N246": 0.24, "N247": 0.11, "O213": 0.09, "O127": 0.09}}, {"eV": -0.03, "spin": "down", "filling": 1.0, "share_on_the_near_atoms": 0.94, "largest_shares": {"N247": 0.63}}, {"eV": 0.03, "spin": "up", "filling": 1.0, "share_on_the_near_atoms": 0.94, "largest_shares": {"N247": 0.45, "N246": 0.18, "O213": 0.07}}, {"eV": 0.37, "spin": "down", "filling": 1.0, "share_on_the_near_atoms": 0.97, "largest_shares": {"N246": 0.63, "O213": 0.15}}, {"eV": 3.65, "spin": "down", "filling": 0.0, "share_on_the_near_atoms": 0.93, "largest_shares": {"N246": 0.7}}], "included_correction_for_periodic_images_eV": -0.06, "near_atoms_angstrom": {"Si152": [0.11, 0.21, -0.26], "O99": [-1.57, 0.22, -0.2], "O90": [1.41, -0.07, 0.85], "N246": [0.34, -1.34, -1.08], "N247": [0.49, 1.89, -0.38], "O213": [-0.61, -2.32, 1.2], "Si153": [0.32, -2.76, -0.01], "O132": [3.07, -0.1, -1.26], "Si160": [0.11, 2.87, -1.72], "O126": [-0.78, 2.0, -2.75], "In39": [1.81, 2.91, 1.04], "In29": [-0.96, -1.79, 3.05], "O103": [1.87, -3.22, 0.39], "Zn59": [-0.25, 1.57, 3.52], "O95": [-2.05, 1.9, 2.83], "O119": [0.01, -0.2, 4.15], "O117": [1.48, 2.45, 3.08], "O94": [-0.32, -4.18, -0.55], "O120": [1.55, 3.24, -2.42], "O124": [-0.69, 4.25, -1.33], "O218": [-2.67, -0.95, 3.78], "O180": [1.14, 4.82, 0.35], "O122": [0.55, -2.85, 4.04], "O198": [-1.58, 4.98, 1.06], "O115": [-1.98, -3.77, 3.54], "O181": [-0.39, 2.84, 5.17], "Zn57": [0.93, 4.03, 4.43], "Ga12": [-0.41, -4.36, 4.39], "Ga6": [-2.53, -5.15, 2.44], "Zn51": [2.2, -5.02, 3.09], "O201": [0.32, 5.42, 3.24], "O204": [-2.93, 4.58, 3.74], "O81": [-4.32, -4.96, 1.89], "O140": [-0.35, -4.84, 6.15]}}, {"charge": "0", "net_spin_moment_mu_B": 0, "atoms": [{"atom": "N246", "bonds_angstrom": {"Si152": 1.642, "Si153": 1.647}, "bond_angles_degrees": [126.4], "iao_charge": -1.16}, {"atom": "N247", "bonds_angstrom": {"Si160": 1.687, "Si152": 1.75, "In39": 2.114}, "bond_angles_degrees": [112.3, 116.9, 130.6], "iao_charge": -1.1}, {"atom": "Si152", "bonds_angstrom": {"N246": 1.642, "O99": 1.726, "N247": 1.75, "O90": 1.852}, "bond_angles_degrees": [85.9, 97.1, 97.7, 106.8, 131.2, 143.7], "iao_charge": 1.55, "iao_charge_in_the_clean_stack": 1.81}, {"atom": "Zn59", "bonds_angstrom": {"O119": 1.891, "O95": 1.955, "O117": 1.996, "O181": 2.094}, "bond_angles_degrees": [87.3, 96.6, 109.1, 111.0, 114.8, 129.6], "iao_charge": 1.5, "iao_charge_in_the_clean_stack": 1.54}, {"atom": "In29", "bonds_angstrom": {"O213": 1.957, "O218": 2.058, "O122": 2.129, "O119": 2.173, "O115": 2.335}, "iao_charge": 1.29, "iao_charge_in_the_clean_stack": 1.27}, {"atom": "Ga6", "bonds_angstrom": {"O115": 1.86, "O204": 1.881, "O198": 1.881, "O81": 1.902}, "bond_angles_degrees": [93.0, 96.7, 105.0, 105.3, 105.7, 140.8], "iao_charge": 1.13, "iao_charge_in_the_clean_stack": 1.11}, {"atom": "O201", "bonds_angstrom": {"Ga12": 1.828, "Zn57": 1.924, "Zn51": 1.982}, "bond_angles_degrees": [86.7, 103.8, 104.5], "iao_charge": -1.09, "iao_charge_in_the_clean_stack": -1.05}, {"atom": "Ga12", "bonds_angstrom": {"O122": 1.81, "O140": 1.818, "O201": 1.828, "O115": 1.877}, "bond_angles_degrees": [97.0, 103.5, 103.6, 113.8, 114.3, 122.0], "iao_charge": 1.02, "iao_charge_in_the_clean_stack": 1.01}], "distances_across_the_defect_angstrom": {"Zn59–In29": 3.46, "Si152–In29": 3.84, "Si152–Zn59": 4.11}, "new_bonds_angstrom": {"In39–N247": 2.11, "Zn51–O92": 2.0, "Zn55–O189": 2.16, "Zn59–O181": 2.09, "Si152–N246": 1.64, "Si152–N247": 1.75, "Si153–N246": 1.65, "Si160–N247": 1.69}, "broken_bonds_angstrom": {"Ga6–O201": 2.79, "Ga12–O111": 2.86, "Ga17–O181": 2.9, "In35–O119": 2.77, "In39–O90": 2.61, "In39–O92": 3.0, "Zn51–O122": 2.9, "Zn59–O90": 3.4}, "largest_move_of_a_host_atom_angstrom": {"within 5 Å": 1.14, "beyond": 0.71}, "localised_orbitals": [{"eV": 0.56, "spin": "both", "filling": 1.0, "share_on_the_near_atoms": 0.95, "largest_shares": {"N247": 0.62}}, {"eV": 1.45, "spin": "both", "filling": 1.0, "share_on_the_near_atoms": 0.97, "largest_shares": {"N246": 0.67, "O213": 0.1}}, {"eV": 1.95, "spin": "both", "filling": 1.0, "share_on_the_near_atoms": 0.97, "largest_shares": {"N246": 0.71}}], "included_correction_for_periodic_images_eV": -0.01}, {"charge": "−1", "net_spin_moment_mu_B": 1, "atoms": [{"atom": "N246", "bonds_angstrom": {"Si152": 1.615, "Si153": 1.646}, "bond_angles_degrees": [161.4], "iao_charge": -1.16}, {"atom": "N247", "bonds_angstrom": {"Si152": 1.605, "Si160": 1.641}, "bond_angles_degrees": [141.3], "iao_charge": -1.18}, {"atom": "Si152", "bonds_angstrom": {"N247": 1.605, "N246": 1.615, "O99": 1.646}, "bond_angles_degrees": [113.4, 115.1, 131.4], "iao_charge": 1.5, "iao_charge_in_the_clean_stack": 1.81}, {"atom": "Zn59", "bonds_angstrom": {"O119": 1.888, "O90": 2.056, "O95": 2.063, "O117": 2.209}, "bond_angles_degrees": [79.4, 93.8, 106.5, 112.0, 112.0, 135.0], "iao_charge": 1.51, "iao_charge_in_the_clean_stack": 1.54}, {"atom": "In29", "bonds_angstrom": {"O213": 2.118, "O218": 2.171, "O211": 2.273, "O115": 2.293}, "bond_angles_degrees": [71.8, 77.9, 99.6, 106.0, 107.2, 138.0], "iao_charge": 0.93, "iao_charge_in_the_clean_stack": 1.27}, {"atom": "Ga6", "bonds_angstrom": {"O201": 1.898, "O204": 1.929, "O198": 1.948, "O213": 2.01, "O115": 2.036}, "iao_charge": 1.09, "iao_charge_in_the_clean_stack": 1.11}, {"atom": "O81", "bonds_angstrom": {"Si156": 1.598, "In23": 2.061}, "bond_angles_degrees": [119.1], "iao_charge": -0.91, "iao_charge_in_the_clean_stack": -0.86}, {"atom": "O119", "bonds_angstrom": {"Ga10": 1.799, "Zn59": 1.888, "In35": 2.321}, "bond_angles_degrees": [87.8, 129.4, 142.1], "iao_charge": -0.99, "iao_charge_in_the_clean_stack": -0.95}], "distances_across_the_defect_angstrom": {"Si152–In29": 3.53, "Si152–Zn59": 3.77, "Zn59–In29": 3.85}, "new_bonds_angstrom": {"Ga6–O213": 2.01, "In29–O211": 2.27, "Si152–N246": 1.61, "Si152–N247": 1.61, "Si153–N246": 1.65, "Si160–N247": 1.64}, "broken_bonds_angstrom": {"Ga6–O81": 2.63, "In29–O119": 3.92, "In29–O122": 3.61}, "largest_move_of_a_host_atom_angstrom": {"within 5 Å": 1.35, "beyond": 0.29}, "hirshfeld_spins": {"In29": 0.44, "O218": 0.1}, "hyperfine_couplings_MHz": [{"atom": "In29", "isotope": "In-115", "isotropic": 7540.9, "principal_values": [7467.3, 7477.7, 7677.7]}, {"atom": "O218", "isotope": "O-17", "isotropic": -124.6, "principal_values": [-157.7, -108.3, -107.7]}, {"atom": "O211", "isotope": "O-17", "isotropic": -83.9, "principal_values": [-96.0, -78.0, -77.8]}, {"atom": "O213", "isotope": "O-17", "isotropic": -48.2, "principal_values": [-66.2, -39.4, -39.0]}], "localised_orbitals": [{"eV": 0.95, "spin": "down", "filling": 1.0, "share_on_the_near_atoms": 0.97, "largest_shares": {"N247": 0.48, "N246": 0.23}}, {"eV": 1.24, "spin": "up", "filling": 1.0, "share_on_the_near_atoms": 0.97, "largest_shares": {"N247": 0.6, "N246": 0.12}}, {"eV": 1.25, "spin": "down", "filling": 1.0, "share_on_the_near_atoms": 0.97, "largest_shares": {"N247": 0.58, "N246": 0.14}}, {"eV": 2.57, "spin": "up", "filling": 1.0, "share_on_the_near_atoms": 0.79, "largest_shares": {"In29": 0.4, "O218": 0.12, "N246": 0.08}}], "included_correction_for_periodic_images_eV": 0.04}, {"charge": "−2", "net_spin_moment_mu_B": 0, "atoms": [{"atom": "N246", "bonds_angstrom": {"Si152": 1.613, "Si153": 1.648}, "bond_angles_degrees": [159.8], "iao_charge": -1.16}, {"atom": "N247", "bonds_angstrom": {"Si152": 1.605, "Si160": 1.637}, "bond_angles_degrees": [140.5], "iao_charge": -1.19}, {"atom": "Si152", "bonds_angstrom": {"N247": 1.605, "N246": 1.613, "O99": 1.646}, "bond_angles_degrees": [112.9, 115.7, 131.3], "iao_charge": 1.49, "iao_charge_in_the_clean_stack": 1.81}, {"atom": "Zn59", "bonds_angstrom": {"O119": 1.893, "O95": 2.058, "O90": 2.065, "O117": 2.234}, "bond_angles_degrees": [79.1, 89.6, 103.3, 110.2, 112.3, 137.5], "iao_charge": 1.51, "iao_charge_in_the_clean_stack": 1.54}, {"atom": "In29", "bonds_angstrom": {"O213": 2.167, "O211": 2.466, "O115": 2.494}, "bond_angles_degrees": [68.9, 92.8, 96.9], "iao_charge": 0.54, "iao_charge_in_the_clean_stack": 1.27}, {"atom": "Ga6", "bonds_angstrom": {"O201": 1.922, "O204": 1.951, "O213": 1.988, "O198": 1.996, "O115": 2.054}, "iao_charge": 1.08, "iao_charge_in_the_clean_stack": 1.11}, {"atom": "O81", "bonds_angstrom": {"Si156": 1.609, "In23": 2.07}, "bond_angles_degrees": [117.5], "iao_charge": -0.89, "iao_charge_in_the_clean_stack": -0.86}, {"atom": "O119", "bonds_angstrom": {"Ga10": 1.829, "Zn59": 1.893, "In35": 2.26}, "bond_angles_degrees": [92.0, 130.7, 132.1], "iao_charge": -0.99, "iao_charge_in_the_clean_stack": -0.95}], "distances_across_the_defect_angstrom": {"Si152–In29": 3.3, "Zn59–In29": 3.57, "Si152–Zn59": 3.76}, "new_bonds_angstrom": {"Ga6–O213": 1.99, "Ga10–O218": 1.98, "In29–O211": 2.47, "Zn49–O61": 2.29, "Zn54–O108": 2.24, "Si152–N246": 1.61, "Si152–N247": 1.61, "Si153–N246": 1.65, "Si160–N247": 1.64}, "broken_bonds_angstrom": {"Ga6–O81": 2.45, "In29–O119": 3.87, "In29–O122": 3.55, "In29–O218": 3.01, "Zn54–O61": 2.74}, "largest_move_of_a_host_atom_angstrom": {"within 5 Å": 1.24, "beyond": 0.48}, "localised_orbitals": [{"eV": 0.55, "spin": "both", "filling": 1.0, "share_on_the_near_atoms": 0.95, "largest_shares": {"N246": 0.55, "N247": 0.13}}, {"eV": 0.95, "spin": "both", "filling": 1.0, "share_on_the_near_atoms": 0.95, "largest_shares": {"N247": 0.51, "N246": 0.17}}, {"eV": 1.31, "spin": "both", "filling": 1.0, "share_on_the_near_atoms": 0.97, "largest_shares": {"N247": 0.57, "N246": 0.15}}, {"eV": 1.95, "spin": "both", "filling": 1.0, "share_on_the_near_atoms": 0.73, "largest_shares": {"In29": 0.43, "N246": 0.1, "O218": 0.07}}], "included_correction_for_periodic_images_eV": 0.01}], "higher_forms_with_the_passivant": {"charge +2": {"r²SCAN": [{"eV_higher": 0.43, "net_spin_moment_mu_B": 2, "new_bonds_angstrom": {"In23–O88": 2.41, "In39–N247": 2.18, "Zn42–N247": 2.11, "Zn51–O92": 2.11, "Zn55–O189": 2.12, "Zn59–O181": 2.07, "O90–Si152": 1.64, "Si152–O213": 1.72, "Si152–N246": 1.74, "Si153–N246": 1.75, "Si160–N247": 1.78}, "broken_bonds_angstrom": {"Ga6–O201": 3.16, "Ga12–O111": 3.01, "Ga17–O181": 2.91, "In33–O115": 3.02, "In39–O90": 3.1, "Zn42–O75": 3.1, "Zn51–O122": 2.67, "Zn55–O95": 2.46, "Zn59–O90": 3.71}}, {"eV_higher": 0.5, "net_spin_moment_mu_B": 0, "new_bonds_angstrom": {"Zn55–O189": 2.14, "Zn59–O181": 2.07, "O90–N247": 1.46, "Si152–N246": 1.59, "Si152–N247": 1.71, "Si153–N246": 1.68, "Si160–N247": 1.79}, "broken_bonds_angstrom": {"Ga17–O181": 3.03, "In39–O90": 2.55, "Zn55–O95": 2.47, "Zn59–O90": 3.68}}, {"eV_higher": 0.54, "net_spin_moment_mu_B": 0, "new_bonds_angstrom": {"Ga6–O213": 2.0, "Ga9–O231": 2.09, "In29–N246": 2.36, "In38–O115": 2.36, "Zn49–O61": 2.15, "Zn49–O202": 2.14, "Zn51–O103": 2.26, "Zn55–O189": 2.1, "Zn59–O181": 2.04, "O90–N247": 1.46, "Si152–N246": 1.63, "Si152–N247": 1.7, "Si153–N246": 1.75, "Si160–N247": 1.81}, "broken_bonds_angstrom": {"Ga17–O181": 3.03, "In29–O115": 3.18, "In34–O103": 2.8, "In39–O90": 2.53, "Zn43–O87": 2.88, "Zn49–O100": 3.06, "Zn49–O178": 2.74, "Zn55–O95": 2.93, "Zn59–O90": 3.66}}]}, "charge +1": {"r²SCAN": [{"eV_higher": 0.95, "net_spin_moment_mu_B": 1, "new_bonds_angstrom": {"In23–O88": 2.48, "In39–N247": 2.17, "Zn42–N247": 2.08, "Zn51–O92": 2.09, "Zn55–O189": 2.17, "Zn59–O181": 2.1, "O90–Si152": 1.69, "Si152–O213": 1.74, "Si152–N246": 1.65, "Si153–N246": 1.65}, "broken_bonds_angstrom": {"Ga6–O201": 3.1, "Ga12–O111": 2.99, "Ga17–O181": 2.9, "In33–O115": 2.92, "In39–O90": 2.97, "Zn42–O75": 3.15, "Zn51–O122": 2.66, "Zn59–O90": 3.61}}, {"eV_higher": 1.34, "net_spin_moment_mu_B": 1, "new_bonds_angstrom": {"Ga6–O213": 2.02, "Ga9–O231": 2.17, "In29–N246": 2.32, "In38–O115": 2.35, "Zn55–O189": 2.13, "Zn59–O181": 2.09, "Si152–N246": 1.65, "Si152–N247": 1.65, "Si153–N246": 1.75, "Si160–N247": 1.73}, "broken_bonds_angstrom": {"Ga17–O181": 3.0, "In29–O115": 3.22, "Zn55–O95": 2.79, "Zn59–O90": 3.21}}, {"eV_higher": 1.6, "net_spin_moment_mu_B": 1, "new_bonds_angstrom": {"In29–O81": 2.43, "In29–O211": 2.12, "Zn55–O189": 2.2, "Si152–N246": 1.59, "Si152–N247": 1.67, "Si153–N246": 1.66, "Si160–N247": 1.73}, "broken_bonds_angstrom": {"Ga6–O81": 3.06, "In29–O119": 4.55, "In29–O122": 3.99, "Zn55–O95": 2.71}}, {"eV_higher": 1.7, "net_spin_moment_mu_B": 1, "new_bonds_angstrom": {"Si152–N246": 1.6, "Si152–N247": 1.67, "Si153–N246": 1.67, "Si160–N247": 1.73}, "broken_bonds_angstrom": {"Zn55–O95": 2.46}}, {"eV_higher": 2.17, "net_spin_moment_mu_B": 1, "new_bonds_angstrom": {"Ga6–O213": 2.06, "Zn51–O103": 2.27, "Zn55–O189": 2.19, "Zn59–O181": 2.1, "O90–N247": 1.47, "Si152–N246": 1.61, "Si152–N247": 1.74, "Si153–N246": 1.67, "Si160–N247": 1.79}, "broken_bonds_angstrom": {"Ga17–O181": 2.96, "In39–O90": 2.53, "Zn59–O90": 3.65}}]}, "charge 0": {"HSE06": [{"eV_higher": 0.08, "net_spin_moment_mu_B": 0, "new_bonds_angstrom": {"Ga6–O213": 1.99, "In29–N246": 2.25, "In38–O115": 2.44, "In39–N247": 2.16, "Zn51–O92": 2.01, "Zn55–O189": 2.15, "Zn59–O181": 2.05, "Si152–N246": 1.72, "Si152–N247": 1.73, "Si153–N246": 1.7, "Si160–N247": 1.7}, "broken_bonds_angstrom": {"Ga6–O201": 2.74, "Ga12–O111": 2.74, "Ga17–O181": 2.9, "In29–O115": 3.1, "In35–O119": 2.8, "In39–O90": 2.51, "In39–O92": 2.91, "Zn51–O122": 2.97}}], "r²SCAN": [{"eV_higher": 0.05, "net_spin_moment_mu_B": 0, "new_bonds_angstrom": {"In39–N247": 2.14, "Zn51–O92": 2.01, "Zn55–O189": 2.15, "Zn59–O181": 2.1, "O90–Si152": 1.84, "Si152–N246": 1.65, "Si152–N247": 1.75, "Si153–N246": 1.65, "Si160–N247": 1.69}, "broken_bonds_angstrom": {"Ga6–O201": 2.8, "Ga12–O111": 2.86, "Ga17–O181": 2.9, "In35–O119": 2.75, "In39–O90": 2.7, "In39–O92": 2.83, "Zn51–O122": 2.89, "Zn59–O90": 3.38}}, {"eV_higher": 0.11, "net_spin_moment_mu_B": 0, "new_bonds_angstrom": {"In23–O185": 2.36, "In39–N247": 2.16, "Zn51–O92": 2.02, "Zn55–O189": 2.15, "Zn59–O181": 2.08, "Si152–N246": 1.61, "Si152–N247": 1.7, "Si153–N246": 1.66, "Si160–N247": 1.7}, "broken_bonds_angstrom": {"Ga12–O111": 2.5, "Ga17–O181": 2.96, "In34–O185": 2.87, "In39–O92": 3.61, "Zn51–O122": 2.35, "Zn59–O90": 3.36}}, {"eV_higher": 0.37, "net_spin_moment_mu_B": 0, "new_bonds_angstrom": {"Ga6–O213": 2.03, "Ga9–O231": 2.17, "In29–N246": 2.26, "In38–O115": 2.34, "Zn55–O189": 2.17, "Zn59–O181": 2.13, "Si152–N246": 1.69, "Si152–N247": 1.61, "Si153–N246": 1.75, "Si160–N247": 1.67}, "broken_bonds_angstrom": {"Ga17–O181": 2.96, "In29–O115": 3.3, "In34–O103": 2.74, "Zn55–O95": 2.69, "Zn59–O90": 3.04}}, {"eV_higher": 0.41, "net_spin_moment_mu_B": 0, "new_bonds_angstrom": {"Ga6–O213": 1.95, "In29–O211": 2.16, "In29–N246": 2.41, "Zn55–O189": 2.22, "Si152–N246": 1.67, "Si152–N247": 1.6, "Si153–N246": 1.71, "Si160–N247": 1.66}, "broken_bonds_angstrom": {"Ga6–O81": 2.91, "In29–O119": 4.12, "In29–O122": 3.7, "Zn55–O95": 2.71}}, {"eV_higher": 0.61, "net_spin_moment_mu_B": 0, "new_bonds_angstrom": {"In39–N247": 2.09, "Zn42–N247": 1.97, "Zn51–O92": 2.06, "Zn59–O181": 2.14, "O90–Si152": 1.71, "Si152–O213": 1.76, "Si152–N246": 1.65, "Si153–N246": 1.65, "Si160–N247": 1.69}, "broken_bonds_angstrom": {"Ga6–O201": 3.05, "Ga12–O111": 3.0, "Ga17–O181": 2.9, "In33–O115": 2.86, "In39–O90": 2.97, "Zn51–O122": 2.7, "Zn59–O90": 3.49}}]}, "charge −1": {"r²SCAN": [{"eV_higher": 0.09, "net_spin_moment_mu_B": 1, "new_bonds_angstrom": {"Ga6–O213": 2.04, "Si152–N246": 1.63, "Si152–N247": 1.61, "Si153–N246": 1.66, "Si160–N247": 1.65}}]}, "charge −2": {"HSE06": [{"eV_higher": 0.13, "net_spin_moment_mu_B": 0, "new_bonds_angstrom": {"Ga6–O213": 2.01, "Ga10–O218": 2.03, "In29–Zn59": 2.75, "Zn54–O108": 2.24, "Si152–N246": 1.62, "Si152–N247": 1.61, "Si153–N246": 1.64, "Si160–N247": 1.64}, "broken_bonds_angstrom": {"In29–O119": 3.27, "In29–O218": 2.66, "Zn54–O61": 2.78, "Zn59–O117": 2.64}}], "r²SCAN": [{"eV_higher": 0.14, "net_spin_moment_mu_B": 0, "new_bonds_angstrom": {"Ga6–O213": 2.01, "Ga10–O218": 2.03, "Zn54–O108": 2.24, "Si152–N246": 1.62, "Si152–N247": 1.61, "Si153–N246": 1.65, "Si160–N247": 1.64}, "broken_bonds_angstrom": {"In29–O119": 3.25, "In29–O218": 2.63, "Zn54–O61": 2.76, "Zn59–O117": 2.52}}, {"eV_higher": 0.24, "net_spin_moment_mu_B": 0, "new_bonds_angstrom": {"Ga6–O213": 2.02, "Ga9–O231": 2.17, "Ga10–O218": 2.1, "In26–O234": 2.46, "In38–O115": 2.47, "Si152–N246": 1.63, "Si152–N247": 1.61, "Si153–N246": 1.65, "Si160–N247": 1.64}, "broken_bonds_angstrom": {"Ga13–O74": 2.67, "In29–O115": 3.2, "In29–O119": 2.97, "In29–O218": 2.51}}]}}, "charges_tried_and_not_held_with_the_passivant": {"HSE06": {"+4": "the charge or a change of bonds went elsewhere in the stack"}, "r²SCAN": {"+4": "a hole lay in the stack's own filled states, wholly or in part", "+3": "the charge or a change of bonds went elsewhere in the stack", "−3": "an electron lay in the stack's own empty states, wholly or in part", "−4": "an electron lay in the stack's own empty states, wholly or in part"}}, "run_times": ["r²SCAN relaxation in our DFT code, 92 runs (244 to 245 atoms): 99 to 2,545 s each on 16 vCPUs (AMD EPYC, AMD EPYC 9755, Intel Xeon, Intel Xeon 6975P-C).", "search of the defect's forms with the learned potential PET-MAD, 4 runs (244 atoms): 204 to 491 s each on 16 vCPUs (AMD EPYC, Intel Xeon).", "r²SCAN single point with a search for lower states in our DFT code, 11 runs (244 to 245 atoms): 123 to 1,204 s each on 16 vCPUs (AMD EPYC, Intel Xeon).", "r²SCAN rough single points on the proposed forms in our DFT code, 12 runs (244 atoms): 32 to 338 s each on 16 vCPUs (AMD EPYC, Intel Xeon).", "relaxations with a learned potential, and not DFT, 16 runs (244 atoms): 7 to 31 s each on one shared H100.", "HSE06 relaxation in our DFT code, 3 runs (244 to 245 atoms): 18 to 33 s each on one H200.", "HSE06 single point with a search for lower states in our DFT code, 3 runs (244 to 245 atoms): 33 to 47 s each on one H200.", "HSE06 relaxation in our DFT code, 11 runs (244 atoms): 298 to 3,700 s each on 16 vCPUs (AMD EPYC, AMD EPYC 9755, Intel Xeon).", "HSE06 relaxation in our DFT code, 3 runs (244 atoms): 17 to 87 s each on one H100.", "HSE06 single point with a search for lower states in our DFT code, 7 runs (244 atoms): 703 to 3,365 s each on 32 vCPUs (AMD EPYC, Intel Xeon).", "HISS single point with a search for lower states in our DFT code, 2 runs (244 atoms): 56 to 62 s each on one H100.", "HISS single point with a search for lower states in our DFT code, 2 runs (244 to 245 atoms): 61 s each on one H200.", "TASK single point with a search for lower states in our DFT code, 10 runs (244 to 245 atoms): 119 to 869 s each on 16 vCPUs (AMD EPYC, Intel Xeon, Intel Xeon 6975P-C).", "HISS single point with a search for lower states in our DFT code, 6 runs (244 atoms): 971 to 3,549 s each on 32 vCPUs (AMD EPYC, Intel Xeon)."]}